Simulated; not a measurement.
{"series": "Films of Ta-terminated rock-salt TaN(111) between two crystals of MoSi2(110)", "what_changes": "the film's thickness", "about": "These values are gathered from the members' own records, and the series may have further members that aren't given here. A pair of members is compared in the methods that have both. The methods disagree on it if two put it in opposite orders, each by more than any stated margin, and it's otherwise too close to tell if one is within that margin. Signs are counted likewise. A percentage is null where the mean size is within the margin. Agreement between methods doesn't show that they're right.", "quantities": [{"quantity": "the specific resistance at 300 K, in fΩ m²", "methods_and_checks": ["Landauer transmission at zero bias between perfect leads, by plane-wave DFT, with every method on one structure. The value is 1/G − (1/G₁ + 1/G₂)/2, where G₁ and G₂ are the ballistic conductances of the two leads alone. This method missed its lab check. On sharp joins of 27 pairs of elemental metals, the main method differed from the resistances measured in cold, mostly sputtered multilayers by a factor of 1.8 on average, with 16 too high, and several off by over threefold. A magnet counted by a quarter of the sum of its two spins' resistances. Without the 4 pairs that mix most in those samples the mean factor was 1.6. Where two pairs' measurements differ by over 75%, it ordered them rightly 83% of the time. Through a layer of h-BN it was many orders of magnitude under the one measurement, whose transferred sheet may not have been in clean contact. We found no usable measurement for a conducting liner, a residue or a compound's join."], "members": [{"member": "3 atomic planes of Ta-terminated rock-salt TaN(111)", "note": "3:7:3 cells of MoSi2:TaN:MoSi2, with their closest rows of metal or Si atoms 19° apart and strains of up to 3.3%. In r²SCAN, PBEsol and LAK: a crystal has few channels. These values are for the TaN's ideal Ta face. The lowest form that we found with N moved out from beneath such a face (1 N at the upper face, where each plane has 7 sites) is 0.21 J/m² higher in r²SCAN (4% of that interface's work).", "r²SCAN": 17.6, "PBEsol": 16.0, "LAK": 19.1}, {"member": "7 atomic planes of Ta-terminated rock-salt TaN(111)", "note": "3:7:3 cells of MoSi2:TaN:MoSi2, with their closest rows of metal or Si atoms 19° apart and strains of up to 3.3%. In r²SCAN, PBEsol and LAK: a crystal has few channels. These values are for the TaN's ideal Ta face. The lowest form that we found with N moved out from beneath such a face (1 N at the lower face and 1 N at the upper face, where each plane has 7 sites) is within 0.01 J/m² of the ideal one in r²SCAN. Single points by PBEsol and RPBE put it lower.", "r²SCAN": 12.9, "PBEsol": 12.5, "LAK": 14.6}, {"member": "11 atomic planes of Ta-terminated rock-salt TaN(111)", "note": "3:7:3 cells of MoSi2:TaN:MoSi2, with their closest rows of metal or Si atoms 19° apart and strains of up to 3.3%. In r²SCAN, PBEsol and LAK: a crystal has few channels. These values are for the TaN's ideal Ta face. The lowest form that we found with N moved out from beneath such a face (1 N at the lower face and 1 N at the upper face, where each plane has 7 sites) is 0.02 J/m² higher in r²SCAN (0.2% of the two interfaces' summed works). Single points by PBEsol and RPBE put it lower.", "r²SCAN": 13.7, "PBEsol": 12.7, "LAK": 15.7}], "agreement": {"margin": 0.02, "all methods": {"on_each_member's_sign": {"agree": 3, "disagree": 0}, "on_each_pair's_order": {"agree": 3, "disagree": 0}}, "PBEsol against r²SCAN": {"on_each_member's_sign": {"agree": 3, "disagree": 0}, "on_each_pair's_order": {"agree": 3, "disagree": 0}, "mean_difference": -1.0, "mean_absolute_difference_as_percent_of_the_mean_size": 6.8, "mean_absolute_difference_in_changes_between_members_as_percent_of_their_mean_size": 25.5}, "LAK against r²SCAN": {"on_each_member's_sign": {"agree": 3, "disagree": 0}, "on_each_pair's_order": {"agree": 3, "disagree": 0}, "mean_difference": 1.73, "mean_absolute_difference_as_percent_of_the_mean_size": 11.8, "mean_absolute_difference_in_changes_between_members_as_percent_of_their_mean_size": 10.6}}}, {"quantity": "the work of adhesion (the least, where several interfaces were parted), in J/m²", "methods_and_checks": ["Plane-wave DFT, at 0 K, with the other methods as single points. Works of adhesion missed our lab check, on 12 similar pairs, nearly all with Cu. Clean cells at 0 K differed from the measurements, most of which were made hot, by 99% of their size on average (10 too high)."], "members": [{"member": "3 atomic planes of Ta-terminated rock-salt TaN(111)", "note": "3:7:3 cells of MoSi2:TaN:MoSi2, with their closest rows of metal or Si atoms 19° apart and strains of up to 3.3%. These values are for the TaN's ideal Ta face. The lowest form that we found with N moved out from beneath such a face (1 N at the upper face, where each plane has 7 sites) is 0.21 J/m² higher in r²SCAN (4% of that interface's work).", "r²SCAN": 4.85, "PBEsol": 5.05, "RPBE": 4.24}, {"member": "7 atomic planes of Ta-terminated rock-salt TaN(111)", "note": "3:7:3 cells of MoSi2:TaN:MoSi2, with their closest rows of metal or Si atoms 19° apart and strains of up to 3.3%. These values are for the TaN's ideal Ta face. The lowest form that we found with N moved out from beneath such a face (1 N at the lower face and 1 N at the upper face, where each plane has 7 sites) is within 0.01 J/m² of the ideal one in r²SCAN. Single points by PBEsol and RPBE put it lower.", "r²SCAN": 4.75, "PBEsol": 4.97, "RPBE": 4.15}, {"member": "11 atomic planes of Ta-terminated rock-salt TaN(111)", "note": "3:7:3 cells of MoSi2:TaN:MoSi2, with their closest rows of metal or Si atoms 19° apart and strains of up to 3.3%. These values are for the TaN's ideal Ta face. The lowest form that we found with N moved out from beneath such a face (1 N at the lower face and 1 N at the upper face, where each plane has 7 sites) is 0.02 J/m² higher in r²SCAN (0.2% of the two interfaces' summed works). Single points by PBEsol and RPBE put it lower.", "r²SCAN": 4.73, "PBEsol": 4.93, "RPBE": 4.13}], "agreement": {"margin": 0.05, "all methods": {"on_each_member's_sign": {"agree": 3, "disagree": 0}, "on_each_pair's_order": {"agree": 2, "disagree": 0, "too_close_to_tell": 1}}, "PBEsol against r²SCAN": {"on_each_member's_sign": {"agree": 3, "disagree": 0}, "on_each_pair's_order": {"agree": 2, "disagree": 0, "too_close_to_tell": 1}, "mean_difference": 0.207, "mean_absolute_difference_as_percent_of_the_mean_size": 4.3, "mean_absolute_difference_in_changes_between_members_as_percent_of_their_mean_size": 16.7}, "RPBE against r²SCAN": {"on_each_member's_sign": {"agree": 3, "disagree": 0}, "on_each_pair's_order": {"agree": 2, "disagree": 0, "too_close_to_tell": 1}, "mean_difference": -0.603, "mean_absolute_difference_as_percent_of_the_mean_size": 12.6, "mean_absolute_difference_in_changes_between_members_as_percent_of_their_mean_size": 8.3}}}]}